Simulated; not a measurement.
{"formula": "RbNaCeBr6", "space_group": "P-31c", "property": "effective masses", "method": {"name": "r²SCAN+rVV10 without spin–orbit coupling or phonons, as the bare bands' conductivity masses, averaged over each edge's carriers at 300 K", "program": "The DFT code and BoltzTraP2 26.3.1"}, "notes": ["A carrier's mass is the harmonic mean over directions.", "The distance to the next band is the least at one k-point, among the states within 0.1 eV of the edge.", "A density-of-states mass gives the effective density of states at 300 K, and can lie under the conductivity mass where a band isn't parabolic.", "Values are capped at 50 mₑ. A heavier mass is only rough, and the interpolation's noise can make it far too light.", "Coordinates of k are in the reciprocal axes of the conventional cell.", "The remaining notes are on the crystal's structure and ground state.", "r²SCAN leaves the 4f electron of trivalent Ce at the Fermi level, which can make an insulator a metal. A partly filled 4f shell has several states in r²SCAN, and a calculation can end in one that is up to 0.1 eV per atom above the lowest.", "The gap of a halide in r²SCAN+rVV10 is typically 25 to 35% too narrow, by our tests."], "caution": "Some of these results are doubtful; see the notes after them.", "values": {"electron_mass_mₑ": "over 50", "electron_density_of_states_mass_mₑ": 36, "effective_density_of_conduction_states_at_300_K_per_cm3": 5.5e+21, "conduction_bottom_at": "Γ", "distance_to_the_next_conduction_band_eV": 0.0, "hole_mass_mₑ": 13, "hole_masses_by_direction_mₑ": {"in the ab plane": 18, "along c": 8.2}, "hole_density_of_states_mass_mₑ": 21, "effective_density_of_valence_states_at_300_K_per_cm3": 2.4e+21, "valence_top_at": "near k = (0.18, 0.18, 0.49)", "distance_to_the_next_valence_band_eV": 0.0}, "structure": {"cell": {"a": 7.46, "c": 14.003}, "sites": [["Rb", "2b", 0, 0, 0], ["Na", "2c", "1/3", "2/3", 0.25], ["Ce", "2d", "2/3", "1/3", 0.25], ["Br", "12i", 0.0145, 0.3819, 0.6335]], "relaxed_in": "r²SCAN+rVV10", "starting_structure": "a calculated one from the Alexandria database"}, "ground_state": {"method": "r²SCAN+rVV10", "program": "dft", "energy_above_hull_meV_per_atom": 30, "magnetic_order": "none"}, "notes_on_the_results": {"notes": ["The conduction band comes within 0.02 eV of its bottom at a point near k = (0.18, 0.18, 0.49) too.", "Electrons, whose edge lies at Γ: 29000 mₑ in all directions. Their band comes within 0.02 eV of that edge at a point near k = (0.18, 0.18, 0.49), where the gap counts as direct. Their density-of-states mass, with all bands and valleys, is 36.4 mₑ. Two bands meet at the edge, to within 5 meV.", "HSE06 puts the valence top at Γ, so the holes' masses may differ from these.", "With spin–orbit coupling the valence top is at Γ, so the holes' masses may differ from these.", "The conduction band may be cerium's 4f, which r²SCAN misplaces.", "The remaining notes are on the crystal's structure and ground state.", "Its Ce comes out tetravalent, with no moment, which is doubtful in a compound without N, O, F or Cl: in our tests Ce was trivalent in all 30 such compounds that had a gap and a measured structure, though most of their formulas ask for that. So the real crystal, if it exists, may have moments on Ce, and then a narrower gap or none, whatever the method's usual error."], "on_the_method": {"known_error": "We have no test on bands as narrow as its electrons' and holes', whose masses depend strongly on the functional, and whose real carriers often hop as small polarons."}}, "run_times": {"this_property": ["r²SCAN+rVV10 single point with band energies, 5 runs (18 atoms, 18 k-points): from 7 s (bands at 17 k-points) to 53 s (bands at 320 k-points) on 16 vCPUs (Intel Xeon), summing to 2.4 min.", "r²SCAN+rVV10 single point with band energies (18 atoms, 18 k-points, bands at 1 k-point): 21 s on 4 vCPUs (Intel Xeon).", "BoltzTraP2, band interpolation and Boltzmann transport (18 atoms, 30 bands, 248 irreducible k-points): 6 s on 4 vCPUs (AMD EPYC).", "Together these used 41 vCPU-minutes."]}}